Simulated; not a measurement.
{"formula": "La4Au2In5", "space_group": "P2/m", "property": "optical response and colour of a metal", "method": {"name": "r²SCAN", "program": "dft", "known_error": "In our tests on 21 metals, its reflectance near 633 nm missed the measured one by 4 percentage points in the median, but by 19 to 28 in copper, TiN and AuAl₂, and in an earlier test by 38 in VN."}, "notes": ["The spectrum is that of independent particles, without local fields or spin–orbit coupling. The free electrons' damping isn't calculated, but taken as 0.1 eV. The transitions between bands are smeared by 0.1 eV, and their lifetimes, which would smooth peaks and dips, are left out.", "A reflectance is a flat surface's at normal incidence, and the colour is that of its mirror reflection in daylight. They and ε are means over polarisations. The film is free-standing and has that mean ε, and the sunlight is AM1.5G. The sphere is far smaller than the wavelength, and a value for a range is a mean over photon energy. The dip is the lowest clear local minimum from 390 to 750 nm, and its place is only rough.", "r²SCAN misplaces the f levels of La, so the transitions from or to them are unreliable.", "The lowest plasmon is taken as the first energy at which ε₁ rises through zero with an ε₂ under 2, or under 5 if that zero is sharp. The strongest peak of energy loss can lie far higher. Over 8 eV ε₁ often grazes zero, so the plasmon can be many eV wide, and another zero could have counted. Its energy hasn't been tested against measurement."], "structure": {"cell": {"a": 7.983, "b": 3.782, "c": 10.281, "beta": 94.61}, "sites": [["La", "2m", 0.2499, 0, 0.5551], ["La", "2m", 0.3301, 0, 0.1277], ["Au", "2n", 0.4353, 0.5, 0.3628], ["In", "1b", 0, 0.5, 0], ["In", "2n", 0.0508, 0.5, 0.3011], ["In", "2n", 0.3066, 0.5, 0.8406]], "relaxed_in": "r²SCAN", "starting_structure": "a calculated one from the Alexandria database"}, "values": {"unscreened_plasma_energy_of_free_electrons_eV": 3.4, "least_unscreened_plasma_energy_over_polarisations_eV": 2.56, "polarisation_of_plasmon_and_onset": "in the direction in which the crystal conducts best", "lowest_plasmon_eV": 11.33, "interband_onset_eV": null, "reflectance_percent": {"450 nm": 47, "550 nm": 57, "633 nm": 61, "650 nm": 61}, "permittivity_at_633_nm": {"ε1": -6.9, "ε2": 18}, "dip_in_reflectance": {"wavelength_nm": 410, "reflectance_percent": 45}, "interband_ε2": {"0.5 eV": 73, "0.75 eV": 52, "1 eV": 34, "1.25 eV": 28, "1.5 eV": 24, "2 eV": 17, "3 eV": 11, "5 eV": 5.8}, "plasmonic_quality_−ε1/ε2_at_633_nm": 0.39, "colour_CIELAB": {"L*": 80, "a*": 0, "b*": 9, "C*": 9}, "sunlight_absorbed_by_an_opaque_piece_percent": 39, "daylight_through_a_10_nm_film_percent": 30, "width_of_hyperbolic_range_eV": 0.0, "absorption_of_a_small_sphere_in_water_um2_per_um3": {"400 to 700 nm": 20, "700 to 1350 nm": 5.4}, "mean_interband_ε2_from_800_to_2500_nm": 39}, "ground_state": {"method": "r²SCAN", "program": "dft", "energy_above_hull_meV_per_atom": 89, "magnetic_order": "none"}, "notes_on_the_results": {"notes": ["The free electrons' plasma energy is 3.40 eV (4.3 along b, 3.1 at 39° from c and 2.6 at 44° from a). The plasmon is given for light polarised in the direction in which the crystal conducts best. That polarisation's ε₁ first rises through zero at 2.67 eV, but with an ε₂ of 8.9 that is too damped to count as a plasmon. The lowest zero that is sharp, or has little loss, is the plasmon at 11.33 eV.", "For light polarised in the direction in which the crystal conducts best, the ε₂ of the transitions between bands is already over 1 at 0.3 eV, the lowest energy that is looked at, so no onset is given. A clear window, in which it stays under 1 just above the plasmon, is looked for only where the plasmon lies under 5 eV.", "The absorption of a small sphere of it in water has no strong, clear peak between 0.5 and 5 eV, but rises to 94 μm² per μm³ by 5 eV. The sphere's plasmon needs ε₁ near −3.5 and a small ε₂.", "From 2.67 eV to 3.39 eV, ε₁ is negative for one polarisation and positive for another. But to count as hyperbolic it has to be larger in size than ε₂ in both, and no such range is 0.05 eV wide. Within that stretch it comes nearest at 3.16 eV, where ε is −2.3 + 12i at 31° from a and 1.1 + 10i along b."]}, "run_times": {"this_property": ["r²SCAN single point with independent-particle optics (11 atoms, 192 k-points, 96-point k-mesh for the optics, 211 bands, k·p interpolation between the k-points): 74 s on 16 vCPUs (Intel Xeon)."]}}